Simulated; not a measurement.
{"formula": "La2(C3H2O6)3·6H2O", "space_group": "R32", "property": "lattice thermal conductivity", "of": {"temperature_K": 600}, "method": {"name": "the phonons' Boltzmann equation with three-phonon, four-phonon and isotope scattering, and wave-like tunnelling between branches, on forces from r²SCAN+rVV10", "program": "The DFT code, phono3py 4.13 and FourPhonon 1.3, with our own scripts for the force constants", "known_error": "In our tests near 300 K, some in PBEsol, crystals that were too anharmonic for this method or had imaginary modes came out at 0.3 to 4 times the measured value."}, "notes": ["An element's sites are numbered in the order in which the structure lists them.", "Wavevectors q are in the reciprocal axes of the conventional cell.", "The remaining notes are on the crystal's structure and ground state.", "The gap in r²SCAN+rVV10 is typically 20 to 30% too narrow, by our tests."], "caution": "Some of these results are doubtful; see the notes after them.", "structure": {"cell": {"a": 9.725, "c": 21.002}, "sites": [["La", "6c", 0, 0, 0.2282], ["H", "18f", 0.0234, 0.832, 0.647], ["H", "18f", 0.0707, 0.5724, 0.7838], ["H", "18f", 0.0923, 0.8436, 0.8759], ["C", "9d", 0.462, 0, 0], ["C", "18f", 0.0189, 0.3073, 0.3918], ["O", "18f", 0.0084, 0.8259, 0.1439], ["O", "18f", 0.0351, 0.2759, 0.7602], ["O", "18f", 0.0573, 0.4929, 0.2683], ["O", "18f", 0.0589, 0.858, 0.3186]], "relaxed_in": "r²SCAN+rVV10", "starting_structure": "a measured one from the Crystallography Open Database"}, "values": {"conductivity_W_per_m_K": null}, "ground_state": {"method": "r²SCAN+rVV10", "program": "dft", "energy_above_hull_meV_per_atom": 74, "magnetic_order": "none"}, "notes_on_the_results": {"notes": ["The conductivity isn't settled, since at 600 K the calculated widths of its phonons are on average 66.3% of their frequencies, counting none as over 100%, and we trust this perturbation theory only up to 8%. Without four-phonon scattering, whose calculated rates are unsure once they are so high, the mean width would be 10.9%. The fitted force constants give no imaginary phonon.", "Much of the heat would pass by tunnelling between modes, which this method overestimates in a crystal of weakly bound layers, chains or molecules. The solution itself came to 1.69 W/(m K), as a mean over directions. That and the figures below may be far off, and count as no values. In our tests, crystals that were too anharmonic mostly came out at 0.4 to 0.9 times their measured conductivities, but CuI at 4 times. The force constants were fitted to the forces in 48 randomly displaced supercells, with Born charges found by perturbation theory with r²SCAN.", "By direction, the solution came to 1.90 W/(m K) in the plane of a and b, and 1.28 along c. The lowest isn't settled, since much of it is tunnelling between modes, which this method overestimates across weakly bound layers or chains.", "The heat capacity is 2.68 MJ/(m³ K). In displacements as large as classical thermal motion's, the cubic forces are 20% of the harmonic ones. The strongest bonds set that figure, which says little of a loosely held atom. Over all the modes, most of which carry little heat, the phonons' widths are on average 66.3% of their frequencies, and would be 10.9% without four-phonon scattering. Four-phonon collisions make 75% of the scattering of those that carry the heat.", "Half of the heat is carried by phonons below 44 cm⁻¹, and nine tenths below 459, in a spectrum that reaches 3588 and whose widest gap runs from 1688 to 2958. Half is carried by free paths of over 0.23 nm, in modes that hold 0.60% of the heat capacity. Half is carried by phonons that are faster than 1.8 km/s, and half by those that live longer than 0.16 ps. These medians follow whichever modes still carry the heat, so more scattering can raise them.", "By frequency, in steps of 200 cm⁻¹ from zero, the shares of the heat are 65, 25, 2, 0, 1 and 5%, with 3% above 1200. By branch, counted from the lowest at each wavevector, the first 6 carry 25, 24, 5, 0, 1 and 0%, and the other 153 together 44%.", "These are the 8 modes with the largest shares of the heat on this mesh of 225 wavevectors, each with its number of equivalent wavevectors, its frequency, speed and lifetime, and their joint share: branch 1 at q = (1/5, 0, 1/3), ×6, 24 cm⁻¹, 2.9 km/s, 0.61 ps, 8.0%; branch 2 at q = (1/5, 0, 0), ×6, 24 cm⁻¹, 3.3 km/s, 0.34 ps, 7.2%; branch 1 at q = (0, 0, 1/3), ×2, 16 cm⁻¹, 3.0 km/s, 1.2 ps, 4.5%; branch 2 at q = (1/5, 1/5, 1/3), ×12, 40 cm⁻¹, 2.9 km/s, 0.16 ps, 3.3%; branch 3 at q = (0, 0, 2/3), ×2, 44 cm⁻¹, 3.5 km/s, 0.67 ps, 3.2%; branch 1 at q = (0, 1/5, 1/3), ×6, 19 cm⁻¹, 2.0 km/s, 0.48 ps, 3.0%; branch 2 at q = (0, 0, 1/3), ×2, 18 cm⁻¹, 3.1 km/s, 0.69 ps, 2.7%; branch 2 at q = (0, 1/5, 1/3), ×6, 20 cm⁻¹, 2.1 km/s, 0.34 ps, 2.3%. The modes nearest Γ also stand for the longer waves that the mesh misses, so their shares, and those of the lowest frequencies, depend on the mesh. The four-phonon rates are sampled at random, so the lifetime and share of a mode that is scattered mostly that way can be far off.", "It would be 10% higher without four-phonon scattering, the same with one isotope of each element, and the same by relaxation times. Tunnelling between modes gives 99% of it, or 1.7 W/(m K), which is left out of the shares of the heat above. In grains of 100 nm, whose walls scatter every phonon, it is 1.69 W/(m K), or 100% as much. That includes 1.7 W/(m K) of tunnelling, which was calculated again with the walls' scattering added to the modes' widths. Of the heat in those grains, tunnelling aside, half is carried below 44 cm⁻¹ and nine tenths below 460, and the lowest three branches carry 54%. Tunnelling isn't calculated again for the mean values without four-phonon scattering and with one isotope of each element, but is held at 1.7 W/(m K).", "By the fitted force constants, the lowest optical mode at Γ is 48 cm⁻¹, with 92% of its kinetic energy on O (54% on O1 and 34% on O3); and the lowest mode of the waves that double the cell, at q = (0, 1/2, 1), is 38 cm⁻¹, with 45% of its kinetic energy on O (12% on O1 and 12% on O4), 41% on La and 11% on C. Under 40 cm⁻¹ the fit can be off by tens of cm⁻¹, and can hide a weak instability. A mode can be low because its atoms are heavy, so these shares needn't show which atom is held most loosely.", "At 600 K its phonons are strongly damped. Heat then also shifts their frequencies, which is left out, and can change the value by a third or more. The widths and the four-phonon share may be too high, and the conductivity too low, since the crystal has stiff bonds, with phonons up to 3588 cm⁻¹, and where such bonds swing, as in a molecular ion, this method can overstate four-phonon scattering. Hydrogen's zero-point motion is large, and its effect on the force constants is left out. In our test, r²SCAN gave LiH 1.5 times its measured conductivity, and NaH 3 times a pressed pellet's.", "A separate calculation of its harmonic spectrum, by frozen waves, found no imaginary mode at its own wavevectors."]}, "run_times": {"this_property": ["Drawing of randomly displaced supercells: 8 s on 4 vCPUs (Intel Xeon).", "r²SCAN+rVV10 single point, 52 runs: from 13 s (159 atoms, 4 k-points) to 88 s (212 atoms, 4 k-points) on 16 vCPUs (Intel Xeon), summing to 32 min.", "r²SCAN DFPT permittivity and Born charges with their ground state (53 atoms, 3×3×3 k-mesh, further k-points of its own for the field's response): 33 s on 16 vCPUs (Intel Xeon).", "phono3py and FourPhonon, phonon Boltzmann transport with three-phonon scattering and randomly sampled four-phonon processes, after a fit of force constants to given forces (53 atoms, 225 three-phonon q-points): 20 min on 16 vCPUs (AMD EPYC).", "Together these used 14 vCPU-hours."]}}